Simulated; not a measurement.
{"material": "amorphous Nd₀.₆Ta₀.₄O₁.₁₆N₀.₅ on GaN", "family": "amorphous insulators on GaN and silicon carbide", "design": {"channel": "GaN", "host": "Nd", "guest": "Ta", "share": 0.4, "nitrogen": 0.3}, "what": "one periodic stack of amorphous Nd₀.₆Ta₀.₄O₁.₁₆N₀.₅ and GaN(0001), with two interfaces", "formula": "Ga120Nd24Ta16H18N142O52", "method": "Quenched from the melt with the learned potential PET-MAD, and partly relaxed in r²SCAN (our DFT code) with the channel's inner planes held. The barriers use this stack's line-up, HSE06 edges for the channel, and dielectric-dependent PBE0 edges for the vibrating glass. The channel is two mirrored halves, whose backs are capped with hydrogen and face each other across a gap.", "check_against_measurements": {"summary": "Barriers for holes were compared with 18 photoemission values from three groups, mostly of simple oxides on GaN. A change of insulator within one group's values was 0.63 eV off, against 1.03 eV for predicting no change, but among the metal oxides alone it was hardly better than predicting no change. Barriers for electrons failed the same check (1.6 eV off, no better than no change), and oxynitrides, the interface's own dipole and the other properties are unchecked.", "properties": {"barrier for holes": {"bar": "missed, with an error in a change of 0.63 eV, where 0.5 was allowed and predicting no change gives 1.03", "least_change_taken_as_resolved": "0.65 eV"}}, "failed": {"barrier for electrons": "an error in a change of 1.63 eV, against a bar of 0.50 and 1.60 for predicting no change"}}, "known_limit": "Against 12 measured cases on GaN and SiC, ten of this method's conduction edges were within about 0.8 eV, as often high as low. MgO's was about 3 eV too low, and that of an oxide of Al and Ti 1.5 eV too high. So a change in the barrier for electrons between insulators was no better than predicting none. Where our DFT code holds a lanthanide's 4f shell in the core, it uses pslibrary's PAW files with an added f projector. That projector was set by agreement with VASP, so a repeat in VASP isn't wholly independent.", "caveats": ["The learned potential treated Nd as La. DFT has Nd with its 4f shell in the core, so the edges leave out any 4f levels.", "By our own rule, a cell is partly crystallised if its cations' strongest Bragg peak is over half a perfect crystal's. Glassy ones have 0.15 to 0.4 of it, and some lie between.", "The hybrid's gaps of these glasses can miss those of real films by about 2 eV either way. Silica's is 9.9 eV against a measured 8.9 (Afanas'ev and Stesmans, 2000), and MgO's barriers on GaN are 2.3 eV for holes and 0.1 for electrons, against a measured 1.2 and 2.8 (Supardan and colleagues, 2019)."], "quench_ps": 13.8, "partly_crystallised": false, "strongest_bragg_peak_of_the_cations": 0.289, "barriers_ev": {"electrons": 1.481, "holes": -0.447}, "r2scan_gap_at_one_k_point_ev": 1.423, "largest_force_left_ev_angstrom": 0.133, "structure_from_learned_potential": {"lattice_angstrom": [[9.567, 5.524, 0.0], [-9.567, 5.524, 0.0], [0.0, 0.0, 48.134]], "sites_fractional": [["Ga", 0.0043, 0.5009, 0.5832], ["Ga", 0.1746, 0.8391, 0.5852], ["Ga", 0.0014, 0.0024, 0.5848], ["Ga", 0.159, 0.3255, 0.5855], ["Ga", 0.3336, 0.6667, 0.5864], ["Ga", 0.3444, 0.1718, 0.582], ["Ga", 0.5009, 0.4988, 0.5832], ["Ga", 0.6743, 0.8397, 0.5811], ["Ga", 0.5007, 0.9975, 0.5722], ["Ga", 0.6719, 0.3156, 0.5846], ["Ga", 0.8342, 0.6642, 0.5752], ["Ga", 0.8178, 0.1737, 0.5837], ["N", 0.1709, 0.6708, 0.5707], ["N", 0.3339, 0.0005, 0.5682], ["N", 0.1713, 0.1647, 0.5704], ["N", 0.3291, 0.4962, 0.5714], ["N", 0.5012, 0.8289, 0.5689], ["N", 0.5132, 0.338, 0.57], ["N", 0.6688, 0.6691, 0.5686], ["N", 0.8378, 0.0109, 0.571], ["N", 0.6623, 0.1616, 0.5638], ["N", 0.8329, 0.4951, 0.5703], ["N", 0.0035, 0.8338, 0.5704], ["N", 0.9958, 0.3305, 0.5699], ["Ga", 0.1678, 0.6674, 0.5299], ["Ga", 0.3309, 0.0002, 0.5275], ["Ga", 0.1672, 0.1673, 0.5296], ["Ga", 0.3315, 0.4989, 0.5302], ["Ga", 0.4993, 0.8296, 0.5277], ["Ga", 0.5025, 0.3342, 0.5293], ["Ga", 0.6651, 0.6662, 0.5278], ["Ga", 0.8349, 0.003, 0.5296], ["Ga", 0.6685, 0.1682, 0.5253], ["Ga", 0.8332, 0.4969, 0.5286], ["Ga", 0.0028, 0.8357, 0.5287], ["Ga", 0.0, 0.3326, 0.5295], ["N", 0.0, 0.5, 0.5157], ["N", 0.1667, 0.8333, 0.5157], ["N", 0.0, 0.0, 0.5157], ["N", 0.1667, 0.3333, 0.5157], ["N", 0.3333, 0.6667, 0.5157], ["N", 0.3333, 0.1667, 0.5157], ["N", 0.5, 0.5, 0.5157], ["N", 0.6667, 0.8333, 0.5157], ["N", 0.5, 0.0, 0.5157], ["N", 0.6667, 0.3333, 0.5157], ["N", 0.8333, 0.6667, 0.5157], ["N", 0.8333, 0.1667, 0.5157], ["Ga", 0.0, 0.5, 0.475], ["Ga", 0.1667, 0.8333, 0.475], ["Ga", 0.0, 0.0, 0.475], ["Ga", 0.1667, 0.3333, 0.475], ["Ga", 0.3333, 0.6667, 0.475], ["Ga", 0.3333, 0.1667, 0.475], ["Ga", 0.5, 0.5, 0.475], ["Ga", 0.6667, 0.8333, 0.475], ["Ga", 0.5, 0.0, 0.475], ["Ga", 0.6667, 0.3333, 0.475], ["Ga", 0.8333, 0.6667, 0.475], ["Ga", 0.8333, 0.1667, 0.475], ["N", 0.1667, 0.6667, 0.4617], ["N", 0.3333, 1.0, 0.4617], ["N", 0.1667, 0.1667, 0.4617], ["N", 0.3333, 0.5, 0.4617], ["N", 0.5, 0.8333, 0.4617], ["N", 0.5, 0.3333, 0.4617], ["N", 0.6667, 0.6667, 0.4617], ["N", 0.8333, 1.0, 0.4617], ["N", 0.6667, 0.1667, 0.4617], ["N", 0.8333, 0.5, 0.4617], ["N", 0.0, 0.8333, 0.4617], ["N", 1.0, 0.3333, 0.4617], ["Ga", 0.1667, 0.6667, 0.421], ["Ga", 0.3333, 1.0, 0.421], ["Ga", 0.1667, 0.1667, 0.421], ["Ga", 0.3333, 0.5, 0.421], ["Ga", 0.5, 0.8333, 0.421], ["Ga", 0.5, 0.3333, 0.421], ["Ga", 0.6667, 0.6667, 0.421], ["Ga", 0.8333, 1.0, 0.421], ["Ga", 0.6667, 0.1667, 0.421], ["Ga", 0.8333, 0.5, 0.421], ["Ga", 0.0, 0.8333, 0.421], ["Ga", 1.0, 0.3333, 0.421], ["N", 0.0, 0.5, 0.4077], ["N", 0.1667, 0.8333, 0.4077], ["N", 0.0, 0.0, 0.4077], ["N", 0.1667, 0.3333, 0.4077], ["N", 0.3333, 0.6667, 0.4077], ["N", 0.3333, 0.1667, 0.4077], ["N", 0.5, 0.5, 0.4077], ["N", 0.6667, 0.8333, 0.4077], ["N", 0.5, 0.0, 0.4077], ["N", 0.6667, 0.3333, 0.4077], ["N", 0.8333, 0.6667, 0.4077], ["N", 0.8333, 0.1667, 0.4077], ["Ga", 0.0, 0.5, 0.3671], ["Ga", 0.1667, 0.8333, 0.3671], ["Ga", 0.0, 0.0, 0.3671], ["Ga", 0.1667, 0.3333, 0.3671], ["Ga", 0.3333, 0.6667, 0.3671], ["Ga", 0.3333, 0.1667, 0.3671], ["Ga", 0.5, 0.5, 0.3671], ["Ga", 0.6667, 0.8333, 0.3671], ["Ga", 0.5, 0.0, 0.3671], ["Ga", 0.6667, 0.3333, 0.3671], ["Ga", 0.8333, 0.6667, 0.3671], ["Ga", 0.8333, 0.1667, 0.3671], ["N", 0.1667, 0.6667, 0.3538], ["N", 0.3333, 1.0, 0.3538], ["N", 0.1667, 0.1667, 0.3538], ["N", 0.3333, 0.5, 0.3538], ["N", 0.5, 0.8333, 0.3538], ["N", 0.5, 0.3333, 0.3538], ["N", 0.6667, 0.6667, 0.3538], ["N", 0.8333, 1.0, 0.3538], ["N", 0.6667, 0.1667, 0.3538], ["N", 0.8333, 0.5, 0.3538], ["N", 0.0, 0.8333, 0.3538], ["N", 1.0, 0.3333, 0.3538], ["H", 0.3333, 1.0, 0.3326], ["H", 0.1667, 0.1667, 0.3326], ["H", 0.3333, 0.5, 0.3326], ["H", 0.5, 0.8333, 0.3326], ["H", 0.6667, 0.6667, 0.3326], ["H", 0.6667, 0.1667, 0.3326], ["H", 0.8333, 0.5, 0.3326], ["H", 0.0, 0.8333, 0.3326], ["H", 1.0, 0.3333, 0.3326], ["Ga", 0.9969, 0.499, 0.0013], ["Ga", 0.1677, 0.8326, 0.0001], ["Ga", 0.9972, 0.9993, 0.0013], ["Ga", 0.1668, 0.3316, 0.0094], ["Ga", 0.3229, 0.6579, 0.9986], ["Ga", 0.3337, 0.1668, 0.9993], ["Ga", 0.4973, 0.4991, 0.9992], ["Ga", 0.6599, 0.829, 0.0033], ["Ga", 0.4983, 0.9988, 0.9958], ["Ga", 0.658, 0.3331, 0.9992], ["Ga", 0.8284, 0.6649, 0.0014], ["Ga", 0.8301, 0.164, 0.0011], ["N", 0.162, 0.664, 0.0138], ["N", 0.3351, 0.0015, 0.0123], ["N", 0.1649, 0.1629, 0.0139], ["N", 0.3325, 0.4997, 0.0144], ["N", 0.4906, 0.8288, 0.012], ["N", 0.4937, 0.333, 0.0142], ["N", 0.6625, 0.6637, 0.0142], ["N", 0.8303, 0.998, 0.0142], ["N", 0.6637, 0.166, 0.0121], ["N", 0.8287, 0.4967, 0.0134], ["N", 0.9984, 0.833, 0.0129], ["N", 0.998, 0.3317, 0.0135], ["Ga", 0.1667, 0.6668, 0.0541], ["Ga", 0.3347, 0.0005, 0.0532], ["Ga", 0.1673, 0.164, 0.0553], ["Ga", 0.3365, 0.5031, 0.0551], ["Ga", 0.4977, 0.8336, 0.0533], ["Ga", 0.4993, 0.3334, 0.0541], ["Ga", 0.6661, 0.6657, 0.0546], ["Ga", 0.8332, 0.9998, 0.0546], ["Ga", 0.6647, 0.1661, 0.0532], ["Ga", 0.8319, 0.499, 0.054], ["Ga", 0.0002, 0.8328, 0.054], ["Ga", 0.9976, 0.3333, 0.0553], ["N", 0.0, 0.5, 0.0673], ["N", 0.1667, 0.8333, 0.0673], ["N", 0.0, 0.0, 0.0673], ["N", 0.1667, 0.3333, 0.0673], ["N", 0.3333, 0.6667, 0.0673], ["N", 0.3333, 0.1667, 0.0673], ["N", 0.5, 0.5, 0.0673], ["N", 0.6667, 0.8333, 0.0673], ["N", 0.5, 0.0, 0.0673], ["N", 0.6667, 0.3333, 0.0673], ["N", 0.8333, 0.6667, 0.0673], ["N", 0.8333, 0.1667, 0.0673], ["Ga", 0.0, 0.5, 0.1079], ["Ga", 0.1667, 0.8333, 0.1079], ["Ga", 0.0, 0.0, 0.1079], ["Ga", 0.1667, 0.3333, 0.1079], ["Ga", 0.3333, 0.6667, 0.1079], ["Ga", 0.3333, 0.1667, 0.1079], ["Ga", 0.5, 0.5, 0.1079], ["Ga", 0.6667, 0.8333, 0.1079], ["Ga", 0.5, 0.0, 0.1079], ["Ga", 0.6667, 0.3333, 0.1079], ["Ga", 0.8333, 0.6667, 0.1079], ["Ga", 0.8333, 0.1667, 0.1079], ["N", 0.1667, 0.6667, 0.1212], ["N", 0.3333, 1.0, 0.1212], ["N", 0.1667, 0.1667, 0.1212], ["N", 0.3333, 0.5, 0.1212], ["N", 0.5, 0.8333, 0.1212], ["N", 0.5, 0.3333, 0.1212], ["N", 0.6667, 0.6667, 0.1212], ["N", 0.8333, 1.0, 0.1212], ["N", 0.6667, 0.1667, 0.1212], ["N", 0.8333, 0.5, 0.1212], ["N", 0.0, 0.8333, 0.1212], ["N", 1.0, 0.3333, 0.1212], ["Ga", 0.1667, 0.6667, 0.1619], ["Ga", 0.3333, 1.0, 0.1619], ["Ga", 0.1667, 0.1667, 0.1619], ["Ga", 0.3333, 0.5, 0.1619], ["Ga", 0.5, 0.8333, 0.1619], ["Ga", 0.5, 0.3333, 0.1619], ["Ga", 0.6667, 0.6667, 0.1619], ["Ga", 0.8333, 1.0, 0.1619], ["Ga", 0.6667, 0.1667, 0.1619], ["Ga", 0.8333, 0.5, 0.1619], ["Ga", 0.0, 0.8333, 0.1619], ["Ga", 1.0, 0.3333, 0.1619], ["N", 0.0, 0.5, 0.1752], ["N", 0.1667, 0.8333, 0.1752], ["N", 0.0, 0.0, 0.1752], ["N", 0.1667, 0.3333, 0.1752], ["N", 0.3333, 0.6667, 0.1752], ["N", 0.3333, 0.1667, 0.1752], ["N", 0.5, 0.5, 0.1752], ["N", 0.6667, 0.8333, 0.1752], ["N", 0.5, 0.0, 0.1752], ["N", 0.6667, 0.3333, 0.1752], ["N", 0.8333, 0.6667, 0.1752], ["N", 0.8333, 0.1667, 0.1752], ["Ga", 0.0, 0.5, 0.2158], ["Ga", 0.1667, 0.8333, 0.2158], ["Ga", 0.0, 0.0, 0.2158], ["Ga", 0.1667, 0.3333, 0.2158], ["Ga", 0.3333, 0.6667, 0.2158], ["Ga", 0.3333, 0.1667, 0.2158], ["Ga", 0.5, 0.5, 0.2158], ["Ga", 0.6667, 0.8333, 0.2158], ["Ga", 0.5, 0.0, 0.2158], ["Ga", 0.6667, 0.3333, 0.2158], ["Ga", 0.8333, 0.6667, 0.2158], ["Ga", 0.8333, 0.1667, 0.2158], ["N", 0.1667, 0.6667, 0.2291], ["N", 0.3333, 1.0, 0.2291], ["N", 0.1667, 0.1667, 0.2291], ["N", 0.3333, 0.5, 0.2291], ["N", 0.5, 0.8333, 0.2291], ["N", 0.5, 0.3333, 0.2291], ["N", 0.6667, 0.6667, 0.2291], ["N", 0.8333, 1.0, 0.2291], ["N", 0.6667, 0.1667, 0.2291], ["N", 0.8333, 0.5, 0.2291], ["N", 0.0, 0.8333, 0.2291], ["N", 1.0, 0.3333, 0.2291], ["H", 0.3333, 1.0, 0.2503], ["H", 0.1667, 0.1667, 0.2503], ["H", 0.3333, 0.5, 0.2503], ["H", 0.5, 0.8333, 0.2503], ["H", 0.6667, 0.6667, 0.2503], ["H", 0.6667, 0.1667, 0.2503], ["H", 0.8333, 0.5, 0.2503], ["H", 0.0, 0.8333, 0.2503], ["H", 1.0, 0.3333, 0.2503], ["Ta", 0.8246, 0.9787, 0.9441], ["Ta", 0.4011, 0.2892, 0.8315], ["O", 0.8756, 0.066, 0.6753], ["O", 0.6064, 0.726, 0.6727], ["Ta", 0.622, 0.6607, 0.9342], ["O", 0.999, 0.972, 0.6221], ["O", 0.0519, 0.7831, 0.7605], ["O", 0.2356, 0.5823, 0.779], ["Nd", 0.1398, 0.4015, 0.934], ["Nd", 0.2047, 0.1424, 0.6476], ["Ta", 0.1815, 0.2027, 0.8754], ["O", 0.5541, 0.4425, 0.8524], ["Ta", 0.8612, 0.638, 0.7595], ["Nd", 0.7735, 0.3104, 0.7959], ["Nd", 0.6114, 0.6271, 0.7158], ["N", 0.2715, 0.3529, 0.8477], ["N", 0.3622, 0.8489, 0.7417], ["O", 0.3312, 0.2523, 0.7956], ["Ta", 0.524, 0.6864, 0.6368], ["O", 0.9671, 0.3279, 0.7741], ["O", 0.3242, 0.0918, 0.7356], ["O", 0.2759, 0.6094, 0.9621], ["N", 0.8287, 0.8302, 0.9205], ["O", 0.8066, 0.5156, 0.862], ["Nd", 0.5814, 0.3843, 0.6489], ["O", 0.7139, 0.0591, 0.8447], ["N", 0.5832, 0.5061, 0.9088], ["N", 0.7603, 0.829, 0.8554], ["O", 0.6105, 0.1866, 0.7604], ["N", 0.2712, 0.8903, 0.8853], ["O", 0.4717, 0.8055, 0.8611], ["O", 0.1823, 0.5882, 0.8361], ["Nd", 0.8038, 0.0981, 0.7144], ["O", 0.01, 0.4962, 0.6207], ["O", 0.0505, 0.7058, 0.9172], ["N", 0.8678, 0.5666, 0.7946], ["N", 0.7224, 0.229, 0.6164], ["N", 0.8046, 0.052, 0.9087], ["N", 0.251, 0.2906, 0.9096], ["Nd", 0.4817, 0.728, 0.7745], ["O", 0.3514, 0.3647, 0.6751], ["Ta", 0.1689, 0.9224, 0.8594], ["Nd", 0.35, 0.7865, 0.9299], ["Nd", 0.0422, 0.5673, 0.8743], ["N", 0.5548, 0.6749, 0.8163], ["N", 0.3052, 0.1371, 0.8571], ["O", 0.5342, 0.9101, 0.8035], ["Ta", 0.2514, 0.4392, 0.6923], ["N", 0.6146, 0.3274, 0.9612], ["O", 0.3149, 0.179, 0.9606], ["Ta", 0.9143, 0.5827, 0.9413], ["Ta", 0.6077, 0.8461, 0.8348], ["N", 0.6418, 0.4436, 0.6965], ["O", 0.0889, 0.95, 0.677], ["Nd", 0.1613, 0.8794, 0.7158], ["O", 0.1042, 0.3201, 0.7156], ["O", 0.2782, 0.9337, 0.8236], ["O", 0.0244, 0.7497, 0.8436], ["Nd", 0.6895, 0.198, 0.9326], ["Ta", 0.4481, 0.8302, 0.711], ["Nd", 0.7556, 0.6397, 0.8299], ["Ta", 0.856, 0.2213, 0.8667], ["O", 0.6859, 0.2333, 0.8787], ["N", 0.8008, 0.4521, 0.9154], ["O", 0.3899, 0.1818, 0.6191], ["N", 0.5162, 0.7182, 0.9158], ["O", 0.111, 0.2698, 0.6219], ["N", 0.5235, 0.5282, 0.6218], ["O", 0.8355, 0.3377, 0.6915], ["Nd", 0.1451, 0.967, 0.9318], ["O", 0.8573, 0.7019, 0.7134], ["O", 0.5088, 0.9963, 0.9574], ["N", 0.3696, 0.7069, 0.6252], ["N", 0.364, 0.6087, 0.7129], ["O", 0.8635, 0.5915, 0.6588], ["O", 0.8191, 0.6559, 0.9624], ["Nd", 0.3945, 0.0693, 0.7796], ["O", 0.9635, 0.3414, 0.8978], ["O", 0.6982, 0.655, 0.7621], ["O", 0.9835, 0.1418, 0.8644], ["O", 0.9763, 0.4774, 0.9622], ["Nd", 0.4163, 0.5689, 0.8764], ["N", 0.9261, 0.3458, 0.8377], ["Ta", 0.4733, 0.3362, 0.9411], ["O", 0.0576, 0.6296, 0.7017], ["Nd", 0.8702, 0.8546, 0.6593], ["O", 0.8409, 0.1516, 0.9626], ["O", 0.0004, 0.0239, 0.9619], ["O", 0.5353, 0.2193, 0.8205], ["Nd", 0.0863, 0.4993, 0.741], ["O", 0.8488, 0.482, 0.74], ["Nd", 0.1382, 0.7127, 0.8046], ["Ta", 0.6584, 0.4076, 0.8868], ["O", 0.1757, 0.8326, 0.9625], ["O", 0.4455, 0.1616, 0.6698], ["Nd", 0.5391, 0.2098, 0.7152], ["O", 0.6728, 0.8323, 0.9643], ["N", 0.0643, 0.982, 0.8845], ["O", 0.1535, 0.4724, 0.6655], ["O", 0.2302, 0.5702, 0.9024], ["Nd", 0.4555, 0.005, 0.6436], ["Nd", 0.1359, 0.3889, 0.8122], ["Nd", 0.4912, 0.0431, 0.8555], ["O", 0.5879, 0.0284, 0.6968], ["Nd", 0.1366, 0.6726, 0.6514], ["O", 0.2223, 0.8732, 0.6224], ["Nd", 0.9299, 0.2879, 0.6462], ["Ta", 0.845, 0.5227, 0.6958], ["N", 0.49, 0.5068, 0.9603], ["Ta", 0.8663, 0.9389, 0.8858], ["O", 0.6823, 0.8389, 0.6198], ["O", 0.5063, 0.2386, 0.9091], ["O", 0.3311, 0.8414, 0.6809], ["O", 0.6249, 0.8523, 0.7285]]}, "structure_after_r2scan": {"lattice_angstrom": [[9.567, 5.524, 0.0], [-9.567, 5.524, 0.0], [0.0, 0.0, 48.134]], "sites_fractional": [["Ga", 0.0068, 0.5036, 0.5839], ["Ga", 0.1771, 0.8396, 0.5861], ["Ga", 0.0031, 0.0033, 0.586], ["Ga", 0.1582, 0.3263, 0.5865], ["Ga", 0.3362, 0.6681, 0.5877], ["Ga", 0.3448, 0.1722, 0.583], ["Ga", 0.502, 0.4994, 0.584], ["Ga", 0.6763, 0.8405, 0.5815], ["Ga", 0.504, 0.0002, 0.5742], ["Ga", 0.6731, 0.3159, 0.5855], ["Ga", 0.8349, 0.6652, 0.5765], ["Ga", 0.8197, 0.1738, 0.5843], ["N", 0.1741, 0.6725, 0.5709], ["N", 0.3362, 0.002, 0.5688], ["N", 0.172, 0.1662, 0.571], ["N", 0.33, 0.4969, 0.5719], ["N", 0.5035, 0.831, 0.5695], ["N", 0.5135, 0.3382, 0.5704], ["N", 0.6699, 0.6702, 0.5687], ["N", 0.8398, 0.0111, 0.5711], ["N", 0.6646, 0.1633, 0.5641], ["N", 0.8338, 0.4961, 0.5708], ["N", 0.0051, 0.8346, 0.5711], ["N", 0.9966, 0.3321, 0.5703], ["Ga", 0.1685, 0.6678, 0.5303], ["Ga", 0.3316, 0.0004, 0.5283], ["Ga", 0.1674, 0.1676, 0.5302], ["Ga", 0.3314, 0.499, 0.5308], ["Ga", 0.4994, 0.8303, 0.5285], ["Ga", 0.5027, 0.3343, 0.5299], ["Ga", 0.6654, 0.6664, 0.5282], ["Ga", 0.8354, 0.0033, 0.53], ["Ga", 0.6682, 0.168, 0.5258], ["Ga", 0.8332, 0.4971, 0.5291], ["Ga", 0.0029, 0.8358, 0.5294], ["Ga", 0.0, 0.3328, 0.5299], ["N", 0.0, 0.5, 0.5157], ["N", 0.1667, 0.8333, 0.5157], ["N", 0.0, 0.0, 0.5157], ["N", 0.1667, 0.3333, 0.5157], ["N", 0.3333, 0.6667, 0.5157], ["N", 0.3333, 0.1667, 0.5157], ["N", 0.5, 0.5, 0.5157], ["N", 0.6667, 0.8333, 0.5157], ["N", 0.5, 0.0, 0.5157], ["N", 0.6667, 0.3333, 0.5157], ["N", 0.8333, 0.6667, 0.5157], ["N", 0.8333, 0.1667, 0.5157], ["Ga", 0.0, 0.5, 0.475], ["Ga", 0.1667, 0.8333, 0.475], ["Ga", 0.0, 0.0, 0.475], ["Ga", 0.1667, 0.3333, 0.475], ["Ga", 0.3333, 0.6667, 0.475], ["Ga", 0.3333, 0.1667, 0.475], ["Ga", 0.5, 0.5, 0.475], ["Ga", 0.6667, 0.8333, 0.475], ["Ga", 0.5, 0.0, 0.475], ["Ga", 0.6667, 0.3333, 0.475], ["Ga", 0.8333, 0.6667, 0.475], ["Ga", 0.8333, 0.1667, 0.475], ["N", 0.1667, 0.6667, 0.4617], ["N", 0.3333, 1.0, 0.4617], ["N", 0.1667, 0.1667, 0.4617], ["N", 0.3333, 0.5, 0.4617], ["N", 0.5, 0.8333, 0.4617], ["N", 0.5, 0.3333, 0.4617], ["N", 0.6667, 0.6667, 0.4617], ["N", 0.8333, 1.0, 0.4617], ["N", 0.6667, 0.1667, 0.4617], ["N", 0.8333, 0.5, 0.4617], ["N", 0.0, 0.8333, 0.4617], ["N", 1.0, 0.3333, 0.4617], ["Ga", 0.1667, 0.6667, 0.421], ["Ga", 0.3333, 1.0, 0.421], ["Ga", 0.1667, 0.1667, 0.421], ["Ga", 0.3333, 0.5, 0.421], ["Ga", 0.5, 0.8333, 0.421], ["Ga", 0.5, 0.3333, 0.421], ["Ga", 0.6667, 0.6667, 0.421], ["Ga", 0.8333, 1.0, 0.421], ["Ga", 0.6667, 0.1667, 0.421], ["Ga", 0.8333, 0.5, 0.421], ["Ga", 0.0, 0.8333, 0.421], ["Ga", 1.0, 0.3333, 0.421], ["N", 0.0, 0.5, 0.4077], ["N", 0.1667, 0.8333, 0.4077], ["N", 0.0, 0.0, 0.4077], ["N", 0.1667, 0.3333, 0.4077], ["N", 0.3333, 0.6667, 0.4077], ["N", 0.3333, 0.1667, 0.4077], ["N", 0.5, 0.5, 0.4077], ["N", 0.6667, 0.8333, 0.4077], ["N", 0.5, 0.0, 0.4077], ["N", 0.6667, 0.3333, 0.4077], ["N", 0.8333, 0.6667, 0.4077], ["N", 0.8333, 0.1667, 0.4077], ["Ga", 0.0, 0.5, 0.3671], ["Ga", 0.1667, 0.8333, 0.3671], ["Ga", 0.0, 0.0, 0.3671], ["Ga", 0.1667, 0.3333, 0.3671], ["Ga", 0.3333, 0.6667, 0.3671], ["Ga", 0.3333, 0.1667, 0.3671], ["Ga", 0.5, 0.5, 0.3671], ["Ga", 0.6667, 0.8333, 0.3671], ["Ga", 0.5, 0.0, 0.3671], ["Ga", 0.6667, 0.3333, 0.3671], ["Ga", 0.8333, 0.6667, 0.3671], ["Ga", 0.8333, 0.1667, 0.3671], ["N", 0.1667, 0.6667, 0.3538], ["N", 0.3333, 1.0, 0.3538], ["N", 0.1667, 0.1667, 0.3538], ["N", 0.3333, 0.5, 0.3538], ["N", 0.5, 0.8333, 0.3538], ["N", 0.5, 0.3333, 0.3538], ["N", 0.6667, 0.6667, 0.3538], ["N", 0.8333, 1.0, 0.3538], ["N", 0.6667, 0.1667, 0.3538], ["N", 0.8333, 0.5, 0.3538], ["N", 0.0, 0.8333, 0.3538], ["N", 1.0, 0.3333, 0.3538], ["H", 0.3333, 1.0, 0.3326], ["H", 0.1667, 0.1667, 0.3326], ["H", 0.3333, 0.5, 0.3326], ["H", 0.5, 0.8333, 0.3326], ["H", 0.6667, 0.6667, 0.3326], ["H", 0.6667, 0.1667, 0.3326], ["H", 0.8333, 0.5, 0.3326], ["H", 0.0, 0.8333, 0.3326], ["H", 1.0, 0.3333, 0.3326], ["Ga", 0.9987, 0.5003, 0.0004], ["Ga", 0.1617, 0.8301, 0.9994], ["Ga", 0.998, 0.0019, 0.0009], ["Ga", 0.1672, 0.3329, 0.0081], ["Ga", 0.3255, 0.6628, 0.9968], ["Ga", 0.3341, 0.1679, 0.9983], ["Ga", 0.4991, 0.501, 0.9982], ["Ga", 0.6625, 0.831, 0.0025], ["Ga", 0.4995, 0.9998, 0.9945], ["Ga", 0.6577, 0.3326, 0.9988], ["Ga", 0.8288, 0.6659, 0.0005], ["Ga", 0.8288, 0.1644, 0.0009], ["N", 0.1639, 0.6654, 0.0135], ["N", 0.3327, 0.9996, 0.0111], ["N", 0.1665, 0.1651, 0.0139], ["N", 0.333, 0.5022, 0.0133], ["N", 0.4932, 0.8311, 0.0116], ["N", 0.4931, 0.3339, 0.0139], ["N", 0.6635, 0.6646, 0.014], ["N", 0.8316, 0.9999, 0.0144], ["N", 0.6623, 0.1654, 0.0124], ["N", 0.83, 0.4979, 0.013], ["N", 0.9963, 0.8346, 0.0134], ["N", 0.9981, 0.3324, 0.0134], ["Ga", 0.167, 0.667, 0.0536], ["Ga", 0.3344, 0.0001, 0.0524], ["Ga", 0.1675, 0.1645, 0.0548], ["Ga", 0.3365, 0.5034, 0.0542], ["Ga", 0.4979, 0.8338, 0.0527], ["Ga", 0.4991, 0.3336, 0.0536], ["Ga", 0.6664, 0.6659, 0.0541], ["Ga", 0.8332, 0.9999, 0.0544], ["Ga", 0.6643, 0.1659, 0.0529], ["Ga", 0.832, 0.4992, 0.0535], ["Ga", 0.9996, 0.8329, 0.0537], ["Ga", 0.9978, 0.3334, 0.0548], ["N", 0.0, 0.5, 0.0673], ["N", 0.1667, 0.8333, 0.0673], ["N", 0.0, 0.0, 0.0673], ["N", 0.1667, 0.3333, 0.0673], ["N", 0.3333, 0.6667, 0.0673], ["N", 0.3333, 0.1667, 0.0673], ["N", 0.5, 0.5, 0.0673], ["N", 0.6667, 0.8333, 0.0673], ["N", 0.5, 0.0, 0.0673], ["N", 0.6667, 0.3333, 0.0673], ["N", 0.8333, 0.6667, 0.0673], ["N", 0.8333, 0.1667, 0.0673], ["Ga", 0.0, 0.5, 0.1079], ["Ga", 0.1667, 0.8333, 0.1079], ["Ga", 0.0, 0.0, 0.1079], ["Ga", 0.1667, 0.3333, 0.1079], ["Ga", 0.3333, 0.6667, 0.1079], ["Ga", 0.3333, 0.1667, 0.1079], ["Ga", 0.5, 0.5, 0.1079], ["Ga", 0.6667, 0.8333, 0.1079], ["Ga", 0.5, 0.0, 0.1079], ["Ga", 0.6667, 0.3333, 0.1079], ["Ga", 0.8333, 0.6667, 0.1079], ["Ga", 0.8333, 0.1667, 0.1079], ["N", 0.1667, 0.6667, 0.1212], ["N", 0.3333, 1.0, 0.1212], ["N", 0.1667, 0.1667, 0.1212], ["N", 0.3333, 0.5, 0.1212], ["N", 0.5, 0.8333, 0.1212], ["N", 0.5, 0.3333, 0.1212], ["N", 0.6667, 0.6667, 0.1212], ["N", 0.8333, 1.0, 0.1212], ["N", 0.6667, 0.1667, 0.1212], ["N", 0.8333, 0.5, 0.1212], ["N", 0.0, 0.8333, 0.1212], ["N", 1.0, 0.3333, 0.1212], ["Ga", 0.1667, 0.6667, 0.1619], ["Ga", 0.3333, 1.0, 0.1619], ["Ga", 0.1667, 0.1667, 0.1619], ["Ga", 0.3333, 0.5, 0.1619], ["Ga", 0.5, 0.8333, 0.1619], ["Ga", 0.5, 0.3333, 0.1619], ["Ga", 0.6667, 0.6667, 0.1619], ["Ga", 0.8333, 1.0, 0.1619], ["Ga", 0.6667, 0.1667, 0.1619], ["Ga", 0.8333, 0.5, 0.1619], ["Ga", 0.0, 0.8333, 0.1619], ["Ga", 1.0, 0.3333, 0.1619], ["N", 0.0, 0.5, 0.1752], ["N", 0.1667, 0.8333, 0.1752], ["N", 0.0, 0.0, 0.1752], ["N", 0.1667, 0.3333, 0.1752], ["N", 0.3333, 0.6667, 0.1752], ["N", 0.3333, 0.1667, 0.1752], ["N", 0.5, 0.5, 0.1752], ["N", 0.6667, 0.8333, 0.1752], ["N", 0.5, 0.0, 0.1752], ["N", 0.6667, 0.3333, 0.1752], ["N", 0.8333, 0.6667, 0.1752], ["N", 0.8333, 0.1667, 0.1752], ["Ga", 0.0, 0.5, 0.2158], ["Ga", 0.1667, 0.8333, 0.2158], ["Ga", 0.0, 0.0, 0.2158], ["Ga", 0.1667, 0.3333, 0.2158], ["Ga", 0.3333, 0.6667, 0.2158], ["Ga", 0.3333, 0.1667, 0.2158], ["Ga", 0.5, 0.5, 0.2158], ["Ga", 0.6667, 0.8333, 0.2158], ["Ga", 0.5, 0.0, 0.2158], ["Ga", 0.6667, 0.3333, 0.2158], ["Ga", 0.8333, 0.6667, 0.2158], ["Ga", 0.8333, 0.1667, 0.2158], ["N", 0.1667, 0.6667, 0.2291], ["N", 0.3333, 1.0, 0.2291], ["N", 0.1667, 0.1667, 0.2291], ["N", 0.3333, 0.5, 0.2291], ["N", 0.5, 0.8333, 0.2291], ["N", 0.5, 0.3333, 0.2291], ["N", 0.6667, 0.6667, 0.2291], ["N", 0.8333, 1.0, 0.2291], ["N", 0.6667, 0.1667, 0.2291], ["N", 0.8333, 0.5, 0.2291], ["N", 0.0, 0.8333, 0.2291], ["N", 1.0, 0.3333, 0.2291], ["H", 0.3333, 1.0, 0.2503], ["H", 0.1667, 0.1667, 0.2503], ["H", 0.3333, 0.5, 0.2503], ["H", 0.5, 0.8333, 0.2503], ["H", 0.6667, 0.6667, 0.2503], ["H", 0.6667, 0.1667, 0.2503], ["H", 0.8333, 0.5, 0.2503], ["H", 0.0, 0.8333, 0.2503], ["H", 1.0, 0.3333, 0.2503], ["Ta", 0.8332, 0.9871, 0.9434], ["Ta", 0.4243, 0.3065, 0.8301], ["O", 0.8857, 0.0942, 0.6757], ["O", 0.6271, 0.7332, 0.6729], ["Ta", 0.6396, 0.6662, 0.9335], ["O", 0.0061, 0.9806, 0.6234], ["O", 0.0633, 0.8015, 0.7595], ["O", 0.2575, 0.6074, 0.7793], ["Nd", 0.1591, 0.4253, 0.9304], ["Nd", 0.2099, 0.1548, 0.6487], ["Ta", 0.2048, 0.2211, 0.8743], ["O", 0.5789, 0.4574, 0.8513], ["Ta", 0.8734, 0.6569, 0.7599], ["Nd", 0.7967, 0.3384, 0.7939], ["Nd", 0.6213, 0.6412, 0.7166], ["N", 0.2929, 0.369, 0.8458], ["N", 0.3666, 0.8556, 0.7432], ["O", 0.3628, 0.2615, 0.7938], ["Ta", 0.5339, 0.6917, 0.6379], ["O", 0.9912, 0.3564, 0.7745], ["O", 0.3377, 0.101, 0.7367], ["O", 0.2895, 0.629, 0.9598], ["N", 0.8545, 0.8473, 0.9202], ["O", 0.8316, 0.5375, 0.8645], ["Nd", 0.5823, 0.3965, 0.6527], ["O", 0.7356, 0.0723, 0.8464], ["N", 0.5927, 0.5174, 0.907], ["N", 0.7857, 0.8472, 0.8555], ["O", 0.6406, 0.1959, 0.7579], ["N", 0.3024, 0.9096, 0.8851], ["O", 0.4961, 0.8176, 0.8623], ["O", 0.2014, 0.6148, 0.8348], ["Nd", 0.8066, 0.1321, 0.7159], ["O", 0.0164, 0.5053, 0.621], ["O", 0.0601, 0.7183, 0.9133], ["N", 0.8831, 0.5893, 0.7953], ["N", 0.7184, 0.2219, 0.617], ["N", 0.8215, 0.0674, 0.9086], ["N", 0.2709, 0.307, 0.9089], ["Nd", 0.4994, 0.751, 0.7756], ["O", 0.3513, 0.373, 0.6742], ["Ta", 0.1974, 0.9417, 0.8597], ["Nd", 0.3753, 0.8003, 0.9251], ["Nd", 0.0655, 0.587, 0.8725], ["N", 0.5746, 0.6883, 0.8171], ["N", 0.3306, 0.1545, 0.856], ["O", 0.5576, 0.9317, 0.805], ["Ta", 0.2544, 0.4491, 0.6926], ["N", 0.6074, 0.316, 0.9617], ["O", 0.3131, 0.1763, 0.9597], ["Ta", 0.9411, 0.6059, 0.9414], ["Ta", 0.6303, 0.8598, 0.8355], ["N", 0.643, 0.4515, 0.6998], ["O", 0.0964, 0.9728, 0.6792], ["Nd", 0.1739, 0.8953, 0.7161], ["O", 0.1138, 0.3408, 0.718], ["O", 0.3017, 0.951, 0.8222], ["O", 0.0485, 0.77, 0.8437], ["Nd", 0.6994, 0.2092, 0.9313], ["Ta", 0.4538, 0.8418, 0.7122], ["Nd", 0.7785, 0.6544, 0.832], ["Ta", 0.8751, 0.2407, 0.8664], ["O", 0.7014, 0.2459, 0.8791], ["N", 0.81, 0.4634, 0.9185], ["O", 0.3883, 0.182, 0.62], ["N", 0.5412, 0.7354, 0.9161], ["O", 0.1077, 0.2743, 0.6229], ["N", 0.5332, 0.5352, 0.6221], ["O", 0.8342, 0.3393, 0.6942], ["Nd", 0.1407, 0.9686, 0.9313], ["O", 0.8636, 0.7138, 0.7121], ["O", 0.5081, 0.9954, 0.9562], ["N", 0.3767, 0.7088, 0.6266], ["N", 0.3724, 0.6225, 0.7113], ["O", 0.8509, 0.5647, 0.6587], ["O", 0.8217, 0.6568, 0.9619], ["Nd", 0.4245, 0.0861, 0.7797], ["O", 0.9808, 0.3638, 0.8974], ["O", 0.7092, 0.6737, 0.7613], ["O", 0.0054, 0.1617, 0.8653], ["O", 0.9919, 0.4875, 0.9616], ["Nd", 0.4446, 0.5827, 0.8756], ["N", 0.9424, 0.3633, 0.837], ["Ta", 0.4752, 0.3359, 0.9403], ["O", 0.0618, 0.6407, 0.7011], ["Nd", 0.8776, 0.8924, 0.6623], ["O", 0.8339, 0.1518, 0.9629], ["O", 0.0093, 0.0362, 0.9622], ["O", 0.5638, 0.2341, 0.819], ["Nd", 0.1081, 0.5246, 0.7418], ["O", 0.8676, 0.5015, 0.7414], ["Nd", 0.1519, 0.7355, 0.8038], ["Ta", 0.6806, 0.423, 0.888], ["O", 0.1271, 0.8052, 0.9623], ["O", 0.4428, 0.1734, 0.6711], ["Nd", 0.5439, 0.2166, 0.7154], ["O", 0.6867, 0.8363, 0.9645], ["N", 0.0895, 0.0017, 0.8842], ["O", 0.1478, 0.4755, 0.6668], ["O", 0.2548, 0.5883, 0.8989], ["Nd", 0.4509, 0.0149, 0.6456], ["Nd", 0.155, 0.4198, 0.8124], ["Nd", 0.5144, 0.0579, 0.8525], ["O", 0.5895, 0.0392, 0.6967], ["Nd", 0.1442, 0.6765, 0.653], ["O", 0.2271, 0.8714, 0.6231], ["Nd", 0.9297, 0.299, 0.6474], ["Ta", 0.8485, 0.5316, 0.6971], ["N", 0.4994, 0.5097, 0.9593], ["Ta", 0.8905, 0.9602, 0.8854], ["O", 0.6892, 0.8426, 0.6201], ["O", 0.522, 0.2517, 0.9089], ["O", 0.3312, 0.854, 0.6822], ["O", 0.6287, 0.8656, 0.73]]}, "definitions": "The barrier for holes is the channel's valence edge less the insulator's, and that for electrons is the insulator's conduction edge less the channel's. By our own rule, the glass's valence edge passes over one filled level for every 20 anions, which in oxides usually puts it 0.2 to 0.7 eV under the highest, and with nitrogen can put it further. Its conduction edge passes over up to as many empty levels that are spread over fewer than ten atoms.", "run_times": ["r²SCAN and HSE06 on the channel's crystal in our DFT code (4 atoms): 11 s on 16 vCPUs (Intel Xeon).", "melt, quench and vibrations of the glass with PET-MAD, 6 runs (93 atoms): 1,713 to 1,900 s each on 4 vCPUs (AMD EPYC).", "r²SCAN relaxation of the glass in our DFT code, 6 runs (93 atoms): 199 to 787 s each on 16 vCPUs (AMD EPYC, Intel Xeon).", "levels of the glass in our DFT code, once with HSE06 and twice with dielectric-dependent PBE0, 6 runs (93 atoms): 204 to 430 s each on 16 vCPUs (AMD EPYC, Intel Xeon).", "melt and quench of the insulator on the channel with PET-MAD, 10 runs (282 atoms): 1,299 to 1,952 s each on 16 vCPUs (AMD EPYC).", "r²SCAN relaxation of the stack in our DFT code, 10 runs (372 atoms): 650 to 1,608 s each on 16 vCPUs (AMD EPYC, Intel Xeon)."]}